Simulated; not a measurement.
{"formula": "La2Hf2O7", "space_group": "Fd-3m", "property": "the optical frequencies, with the atoms that move in each", "method": {"name": "lattice dynamics at Γ, starting from the crystal as relaxed in HSE06", "program": "our DFT code", "run_in": "HSE06", "as_run": ["Our DFT code calculated the vibrations at Γ by perturbation theory in HSE06, for the relaxed crystal. The force constants come from a coarser k-mesh than usual, and are corrected by the change that r²SCAN shows between the two."], "in_general": "The harmonic frequencies at the zone centre of the primitive cell are calculated in the ground state's own method and magnetic order, for a metal or an insulator. They leave out the longitudinal shift, anharmonicity and the rest of the zone, so they can't show that a crystal is stable. Against 15 or more crystals' measurements, r²SCAN's and HSE06's highest frequency was typically 2 or 3% off, more if soft. Our DFT code gives the force constants, or VASP the forces on displaced atoms, from which our own scripts take them. The scripts impose the crystal's symmetry and the acoustic sum rule, and find the modes."}, "notes": ["Our DFT code calculated the vibrations at Γ by perturbation theory in HSE06, for the relaxed crystal. The force constants come from a coarser k-mesh than usual, and are corrected by the change that r²SCAN shows between the two."], "structure": {"origin_choice": 2, "cell": {"a": 10.764}, "sites": [["La", "16c", 0, 0, 0], ["Hf", "16d", 0.5, 0.5, 0.5], ["O", "8a", 0.125, 0.125, 0.125], ["O", "48f", 0.4196, 0.125, 0.125]], "relaxed_in": "HSE06", "starting_structure": "a calculated one from the Materials Project"}, "values": {"lowest_optical_vibration_at_Γ_in_cm⁻¹": 45, "highest_vibration_at_Γ_without_the_longitudinal_shift_in_cm⁻¹": 761}, "notes_on_the_results": {"notes": ["Optical vibrations at Γ in cm⁻¹, each with the element that has the largest share of its kinetic energy: 45 (×3, 98% La), 85 (×3, 49% La), 88 (×2, 71% La), 106 (×3, 96% Hf), 127 (×2, 49% O), 134 (×3, 84% La), 167 (×3, 64% Hf), 205 (91% Hf), 240 (×3, 98% O), 246 (×3, 100% O), 265 (84% La), 279 (×3, 98% O), 291 (×3, 56% O), 301 (×3, 100% O), 315 (×2, 100% O), 322 (×2, 49% O), 355 (×3, 92% O), 369 (87% O), 394 (×3, 100% O), 497 (100% O), 499 (×3, 96% O), 521 (×3, 100% O), 566 (×3, 99% O), 578 (×3, 100% O), 761 (×3, 100% O). In a polar crystal these are the transverse frequencies.", "Each element's frequency in cm⁻¹, if one of its atoms moved in every primitive cell, all in step, with the other atoms held, as a root mean square over sites and directions: La 144, Hf 175 and O 430. The root mean square of all the frequencies at Γ, with the three acoustic ones as zero, is 356 cm⁻¹."]}, "run_times": {"this_calculation": ["Our DFT code, HSE06 DFPT Γ-point phonons with their ground state (22 atoms, 16 k-points): 3.8 min on 16 vCPUs (AMD EPYC).", "Our DFT code, r²SCAN DFPT Γ-point phonons with their ground state, 2 runs (22 atoms): 30 s (16 k-points) and 36 s (3×3×3 k-mesh) on 16 vCPUs (AMD EPYC).", "Together these used 78 vCPU-minutes."]}}